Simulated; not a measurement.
{"formula": "HfSnO4", "space_group": "Cmmm", "property": "spin–orbit splittings at the band edges", "method": {"name": "r²SCAN with spin–orbit coupling", "program": "dft", "known_error": "In our tests on 11 semiconductors with no atom heavier than tellurium, r²SCAN's split-off energies were typically 5% under the measured ones (in Carrier and Wei, arXiv:cond-mat/0403409), while its gaps are usually too narrow, and its spin splittings have had only one test against measurement (Sakano et al., arXiv:1205.3005)."}, "notes": ["The bands, and so the gap, were made self-consistent with spin–orbit coupling, with no atom moved.", "The crystal has an inversion, which with time reversal keeps every level twofold, so no band's spins are split.", "The remaining notes are on the crystal's structure and ground state.", "The gap in r²SCAN is typically 20 to 30% too narrow, by our tests."], "structure": {"cell": {"a": 6.779, "b": 6.831, "c": 3.201}, "sites": [["Hf", "2a", 0, 0, 0], ["Sn", "2c", 0.5, 0, 0.5], ["O", "4h", 0.1957, 0, 0.5], ["O", "4i", 0, 0.3062, 0]], "relaxed_in": "r²SCAN", "starting_structure": "a calculated one, made by putting other elements into a structure from the Materials Project or the Crystallography Open Database and relaxing it with the learned potential PET-OMat"}, "values": {"r²SCAN_gap_without_the_coupling_eV": 3.05, "r²SCAN_gap_with_the_coupling_eV": 3.06, "valence_top_at": "Γ", "conduction_bottom_at": "Γ", "valence_spin_splitting_meV": 0, "valence_spin_splitting_coefficient_α_eV_Å": 0, "conduction_spin_splitting_meV": 0, "conduction_spin_splitting_coefficient_α_eV_Å": 0}, "ground_state": {"method": "r²SCAN", "program": "dft", "energy_above_hull_meV_per_atom": 26, "magnetic_order": "none"}, "notes_on_the_results": {"notes": ["Without the coupling, neither edge is a threefold level that lies clear of the other bands, so no split-off energy is given."]}, "run_times": {"this_property": ["r²SCAN+SOC single point with band energies (6 atoms, 128 k-points, with a search for the band edges over many further k-points): 4 s on 16 vCPUs (AMD EPYC)."]}}